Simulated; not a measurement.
{"formula": "Mo3As7", "space_group": "Im-3m", "property": "optical response and colour of a metal", "method": {"name": "r²SCAN", "program": "dft", "known_error": "In our tests on 21 metals, its reflectance near 633 nm missed the measured one by 4 percentage points in the median, but by 19 to 28 in copper, TiN and AuAl₂, and in an earlier test by 38 in VN."}, "notes": ["The spectrum is that of independent particles, without local fields or spin–orbit coupling. The free electrons' damping isn't calculated, but taken as 0.1 eV. The transitions between bands are smeared by 0.1 eV, and their lifetimes, which would smooth peaks and dips, are left out.", "A reflectance is a flat surface's at normal incidence, and the colour is that of its mirror reflection in daylight. They and ε are means over polarisations. The film is free-standing and has that mean ε, and the sunlight is AM1.5G. The sphere is far smaller than the wavelength, and a value for a range is a mean over photon energy.", "The lowest plasmon is taken as the first energy at which ε₁ rises through zero with an ε₂ under 2, or under 5 if that zero is sharp. The strongest peak of energy loss can lie far higher. Over 8 eV ε₁ often grazes zero, so the plasmon can be many eV wide, and another zero could have counted. Its energy hasn't been tested against measurement."], "values": {"unscreened_plasma_energy_of_free_electrons_eV": 1.92, "lowest_plasmon_eV": 21.04, "interband_onset_eV": null, "reflectance_percent": {"450 nm": 56, "550 nm": 53, "633 nm": 48, "650 nm": 47}, "permittivity_at_633_nm": {"ε1": 24, "ε2": 13}, "interband_ε2": {"0.5 eV": 62, "0.75 eV": 26, "1 eV": 11, "1.25 eV": 11, "1.5 eV": 8.9, "2 eV": 14, "3 eV": 25, "5 eV": 18}, "colour_CIELAB": {"L*": 77, "a*": -4, "b*": -4, "C*": 6}, "sunlight_absorbed_by_an_opaque_piece_percent": 51, "daylight_through_a_10_nm_film_percent": 17, "absorption_of_a_small_sphere_in_water_um2_per_um3": {"400 to 700 nm": 5.6, "700 to 1350 nm": 4.2}, "mean_interband_ε2_from_800_to_2500_nm": 20}, "structure": {"cell": {"a": 8.879}, "sites": [["Mo", "12e", 0.3371, 0, 0], ["As", "12d", 0.25, 0, 0.5], ["As", "16f", 0.1689, 0.1689, 0.1689]], "relaxed_in": "r²SCAN", "starting_structure": "a guess, made by putting other elements into another crystal's structure, and relaxing or resizing it with learned potentials"}, "ground_state": {"method": "r²SCAN", "program": "dft", "energy_above_hull_meV_per_atom": 82, "magnetic_order": "none"}, "notes_on_the_results": {"notes": ["The mean ε₁ first rises through zero at 0.12 eV, but with an ε₂ of 216 that is too damped to count as a plasmon. The lowest zero that is sharp, or has little loss, is the plasmon at 21.04 eV.", "Up to 8 eV, the mean ε₂ of the transitions between bands has a local peak of 35 at 2.6 eV. It is already over 1 at 0.3 eV, the lowest energy that is looked at, so no onset is given. A clear window, in which it stays under 1 just above the plasmon, is looked for only where the plasmon lies under 5 eV.", "Between 0.5 and 5 eV, a small sphere of it in water absorbs with its most prominent peak at 0.96 eV, where its cross-section for each volume is 7.0 μm² per μm³ and ε is 1.8 + 12i. By 5 eV that cross-section has risen further, to 29. The sphere's plasmon needs ε₁ near −3.5 and a small ε₂."]}, "run_times": {"this_property": ["r²SCAN single point with independent-particle optics (20 atoms, 6×6×6 k-mesh, 282 bands, k·p interpolation between the k-points): 3.0 min on 4 vCPUs (Intel Xeon)."]}}